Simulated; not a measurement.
{"formula": "ScSe", "space_group": "P6_3/mmc", "property": "Bader charges", "method": {"name": "r²SCAN, with Bader's analysis of the density", "program": "our DFT code", "known_error": "In our tests on over 100 crystals, our DFT code's and VASP's mean charges of an element differed by 0.01 e in the median, and by about 0.3 e at most, in perchlorates, where our DFT code's match a calculation with all the electrons."}, "notes": ["Sites are numbered by element in the order of the structure's list, and are given only where an element's atoms differ by 0.05 e or more.", "A Bader charge is not an oxidation state: in a salt it's usually smaller, and in an alloy it also counts how the atoms share the space.", "Our own script averages the atoms' charges, and gives any maximum of the density on a bond between two like atoms of a non-metal or metalloid to those atoms.", "Electrons between the atoms, as in an electride, count as an atom's unless the density has a maximum there."], "values": {"mean_charges_e": {"Sc": 1.56, "Se": -1.56}, "charges_of_unlike_sites_e": {"Se1": -1.65, "Se2": -1.48}, "mean_basin_volumes_Å3": {"Sc": 11.5, "Se": 29.2}}, "structure": {"cell": {"a": 3.82, "c": 12.897}, "sites": [["Sc", "4f", "1/3", "2/3", 0.6174], ["Se", "2a", 0, 0, 0], ["Se", "2c", "1/3", "2/3", 0.25]], "relaxed_in": "r²SCAN", "starting_structure": "a calculated one from the Open Quantum Materials Database"}, "ground_state": {"method": "r²SCAN", "program": "our DFT code", "energy_above_hull_meV_per_atom": 0, "magnetic_order": "none"}, "run_times": {"this_property": ["Our DFT code, r²SCAN single point with Bader charges (8 atoms, 676 k-points): 16 s on 4 vCPUs (AMD EPYC)."]}}